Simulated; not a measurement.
{"series": "On LaCl₃(10-10), one La atom takes one CH₃ after another", "what_changes": "their number", "about": "These values are gathered from the members' own records, and the series may have further members that aren't given here. A pair of members is compared in the methods that have both. The methods disagree on it if two put it in opposite orders, each by more than any stated margin, and it's otherwise too close to tell if one is within that margin. Signs are counted likewise. A percentage is null where the mean size is within the margin. Agreement between methods doesn't show that they're right.", "quantities": [{"quantity": "the energy to take up the last ligand from its acid, in eV", "methods_and_checks": ["A model of a step in thermal atomic layer etching. Materials and reagents are varied systematically, so this pair needn't be a known or workable etch. Each value is the energy of its equation's right side less the left, so a large positive one is a very unfavourable step. What isn't in square brackets is a gas. Each gas is the one written molecule, though some would condense or form dimers, as those of Al and Ga do strongly. Plane-wave PAW DFT, with no zero-point terms. Learned potentials proposed the structures, r²SCAN+rVV10 converged them, and any other method is a single point on those. RPBE has no dispersion term, so can put a state that dispersion binds, as it does a large adsorbed molecule, far too high. This sort missed our check against the temperatures at which chlorosilanes and TiCl₄ begin to etch fluoride powders, which tests only an order. Over 17 cases, the energy of an atom's whole removal from one flat face in r²SCAN+rVV10 put 28 of 38 like pairs (74%) in the measured order, where the mark was 75% and chance gives 50%. Those cases rest on seven slabs, and no other ligand or sort of surface was tested. With two or more ligands on the atom, one search alone can miss a far lower form. "], "members": [{"member": "1", "note": "[surface] + CH₄ → [La with 1 CH₃] + HCl.", "r²SCAN+rVV10": 2.96, "HSE06-D3(BJ)": 2.95, "rev-vdW-DF2": 2.85, "RPBE": 2.85, "ωB97M-V": 2.94}, {"member": "2", "note": "[La with 1 CH₃] + CH₄ → [La with 2 CH₃] + HCl. With 2 CH₃, a form with a ligand on a neighbouring atom may lie lower.", "r²SCAN+rVV10": 3.04, "HSE06-D3(BJ)": 3.03, "rev-vdW-DF2": 2.92, "RPBE": 2.92, "ωB97M-V": 3.02}, {"member": "3", "note": "[La with 2 CH₃] + CH₄ → [La with 3 CH₃] + HCl. With 2 CH₃, a form with a ligand on a neighbouring atom may lie lower. With 3 CH₃, a form with a ligand on a neighbouring atom may lie lower.", "r²SCAN+rVV10": 3.47, "HSE06-D3(BJ)": 3.43, "rev-vdW-DF2": 3.36, "RPBE": 3.35, "ωB97M-V": 3.45}], "agreement": {"margin": 0.03, "all methods but RPBE": {"on_each_member's_sign": {"agree": 3, "disagree": 0}, "on_each_pair's_order": {"agree": 3, "disagree": 0}}, "all methods": {"on_each_member's_sign": {"agree": 3, "disagree": 0}, "on_each_pair's_order": {"agree": 3, "disagree": 0}}, "HSE06-D3(BJ) against r²SCAN+rVV10": {"on_each_member's_sign": {"agree": 3, "disagree": 0}, "on_each_pair's_order": {"agree": 3, "disagree": 0}, "mean_difference": -0.02, "mean_absolute_difference_as_percent_of_the_mean_size": 0.6, "mean_absolute_difference_in_changes_between_members_as_percent_of_their_mean_size": 5.9}, "rev-vdW-DF2 against r²SCAN+rVV10": {"on_each_member's_sign": {"agree": 3, "disagree": 0}, "on_each_pair's_order": {"agree": 3, "disagree": 0}, "mean_difference": -0.113, "mean_absolute_difference_as_percent_of_the_mean_size": 3.6, "mean_absolute_difference_in_changes_between_members_as_percent_of_their_mean_size": 2.0}, "ωB97M-V against r²SCAN+rVV10": {"on_each_member's_sign": {"agree": 3, "disagree": 0}, "on_each_pair's_order": {"agree": 3, "disagree": 0}, "mean_difference": -0.02, "mean_absolute_difference_as_percent_of_the_mean_size": 0.6, "mean_absolute_difference_in_changes_between_members_as_percent_of_their_mean_size": 0.0}, "RPBE against r²SCAN+rVV10": {"on_each_member's_sign": {"agree": 3, "disagree": 0}, "on_each_pair's_order": {"agree": 3, "disagree": 0}, "mean_difference": -0.117, "mean_absolute_difference_as_percent_of_the_mean_size": 3.7, "mean_absolute_difference_in_changes_between_members_as_percent_of_their_mean_size": 2.0}}}, {"quantity": "the energy for the atom to leave with its ligands, in eV", "methods_and_checks": ["A model of a step in thermal atomic layer etching. Materials and reagents are varied systematically, so this pair needn't be a known or workable etch. Each value is the energy of its equation's right side less the left, so a large positive one is a very unfavourable step. What isn't in square brackets is a gas. Each gas is the one written molecule, though some would condense or form dimers, as those of Al and Ga do strongly. Plane-wave PAW DFT, with no zero-point terms. Learned potentials proposed the structures, r²SCAN+rVV10 converged them, and any other method is a single point on those. RPBE has no dispersion term, so can put a state that dispersion binds, as it does a large adsorbed molecule, far too high. This sort missed our check against the temperatures at which chlorosilanes and TiCl₄ begin to etch fluoride powders, which tests only an order. Over 17 cases, the energy of an atom's whole removal from one flat face in r²SCAN+rVV10 put 28 of 38 like pairs (74%) in the measured order, where the mark was 75% and chance gives 50%. Those cases rest on seven slabs, and no other ligand or sort of surface was tested. With two or more ligands on the atom, one search alone can miss a far lower form. "], "members": [{"member": "1", "note": "[La with 1 CH₃] → [vacancy] + LaCl₂(CH₃).", "r²SCAN+rVV10": 4.73, "HSE06-D3(BJ)": 4.86, "rev-vdW-DF2": 4.32, "RPBE": 2.01, "ωB97M-V": 5.24}, {"member": "2", "note": "[La with 2 CH₃] → [vacancy] + LaCl(CH₃)₂. With 2 CH₃, a form with a ligand on a neighbouring atom may lie lower.", "r²SCAN+rVV10": 4.51, "HSE06-D3(BJ)": 4.59, "rev-vdW-DF2": 4.11, "RPBE": 1.78, "ωB97M-V": 5.01}, {"member": "3", "note": "[La with 3 CH₃] → [vacancy] + La(CH₃)₃. With 3 CH₃, a form with a ligand on a neighbouring atom may lie lower.", "r²SCAN+rVV10": 3.89, "HSE06-D3(BJ)": 3.95, "rev-vdW-DF2": 3.48, "RPBE": 1.15, "ωB97M-V": 4.39}], "agreement": {"margin": 0.03, "all methods but RPBE": {"on_each_member's_sign": {"agree": 3, "disagree": 0}, "on_each_pair's_order": {"agree": 3, "disagree": 0}}, "all methods": {"on_each_member's_sign": {"agree": 3, "disagree": 0}, "on_each_pair's_order": {"agree": 3, "disagree": 0}}, "HSE06-D3(BJ) against r²SCAN+rVV10": {"on_each_member's_sign": {"agree": 3, "disagree": 0}, "on_each_pair's_order": {"agree": 3, "disagree": 0}, "mean_difference": 0.09, "mean_absolute_difference_as_percent_of_the_mean_size": 2.1, "mean_absolute_difference_in_changes_between_members_as_percent_of_their_mean_size": 8.3}, "rev-vdW-DF2 against r²SCAN+rVV10": {"on_each_member's_sign": {"agree": 3, "disagree": 0}, "on_each_pair's_order": {"agree": 3, "disagree": 0}, "mean_difference": -0.407, "mean_absolute_difference_as_percent_of_the_mean_size": 9.3, "mean_absolute_difference_in_changes_between_members_as_percent_of_their_mean_size": 1.2}, "ωB97M-V against r²SCAN+rVV10": {"on_each_member's_sign": {"agree": 3, "disagree": 0}, "on_each_pair's_order": {"agree": 3, "disagree": 0}, "mean_difference": 0.503, "mean_absolute_difference_as_percent_of_the_mean_size": 11.5, "mean_absolute_difference_in_changes_between_members_as_percent_of_their_mean_size": 1.2}, "RPBE against r²SCAN+rVV10": {"on_each_member's_sign": {"agree": 3, "disagree": 0}, "on_each_pair's_order": {"agree": 3, "disagree": 0}, "mean_difference": -2.73, "mean_absolute_difference_as_percent_of_the_mean_size": 62.4, "mean_absolute_difference_in_changes_between_members_as_percent_of_their_mean_size": 2.4}}}, {"quantity": "the energy of the whole removal from this site, in eV", "methods_and_checks": ["A model of a step in thermal atomic layer etching. Materials and reagents are varied systematically, so this pair needn't be a known or workable etch. Each value is the energy of its equation's right side less the left, so a large positive one is a very unfavourable step. What isn't in square brackets is a gas. Each gas is the one written molecule, though some would condense or form dimers, as those of Al and Ga do strongly. Plane-wave PAW DFT, with no zero-point terms. Learned potentials proposed the structures, r²SCAN+rVV10 converged them, and any other method is a single point on those. RPBE has no dispersion term, so can put a state that dispersion binds, as it does a large adsorbed molecule, far too high. This sort missed our check against the temperatures at which chlorosilanes and TiCl₄ begin to etch fluoride powders, which tests only an order. Over 17 cases, the energy of an atom's whole removal from one flat face in r²SCAN+rVV10 put 28 of 38 like pairs (74%) in the measured order, where the mark was 75% and chance gives 50%. Those cases rest on seven slabs, and no other ligand or sort of surface was tested. With two or more ligands on the atom, one search alone can miss a far lower form. "], "members": [{"member": "1", "note": "[surface] + CH₄ → [vacancy] + LaCl₂(CH₃) + HCl.", "r²SCAN+rVV10": 7.69, "HSE06-D3(BJ)": 7.8, "rev-vdW-DF2": 7.17, "RPBE": 4.86, "ωB97M-V": 8.17}, {"member": "2", "note": "[surface] + 2 CH₄ → [vacancy] + LaCl(CH₃)₂ + 2 HCl.", "r²SCAN+rVV10": 10.5, "HSE06-D3(BJ)": 10.56, "rev-vdW-DF2": 9.88, "RPBE": 7.55, "ωB97M-V": 10.97}, {"member": "3", "note": "[surface] + 3 CH₄ → [vacancy] + La(CH₃)₃ + 3 HCl.", "r²SCAN+rVV10": 13.36, "HSE06-D3(BJ)": 13.35, "rev-vdW-DF2": 12.61, "RPBE": 10.26, "ωB97M-V": 13.8}], "agreement": {"margin": 0.03, "all methods but RPBE": {"on_each_member's_sign": {"agree": 3, "disagree": 0}, "on_each_pair's_order": {"agree": 3, "disagree": 0}}, "all methods": {"on_each_member's_sign": {"agree": 3, "disagree": 0}, "on_each_pair's_order": {"agree": 3, "disagree": 0}}, "HSE06-D3(BJ) against r²SCAN+rVV10": {"on_each_member's_sign": {"agree": 3, "disagree": 0}, "on_each_pair's_order": {"agree": 3, "disagree": 0}, "mean_difference": 0.0533, "mean_absolute_difference_as_percent_of_the_mean_size": 0.6, "mean_absolute_difference_in_changes_between_members_as_percent_of_their_mean_size": 2.1}, "rev-vdW-DF2 against r²SCAN+rVV10": {"on_each_member's_sign": {"agree": 3, "disagree": 0}, "on_each_pair's_order": {"agree": 3, "disagree": 0}, "mean_difference": -0.63, "mean_absolute_difference_as_percent_of_the_mean_size": 6.0, "mean_absolute_difference_in_changes_between_members_as_percent_of_their_mean_size": 4.1}, "ωB97M-V against r²SCAN+rVV10": {"on_each_member's_sign": {"agree": 3, "disagree": 0}, "on_each_pair's_order": {"agree": 3, "disagree": 0}, "mean_difference": 0.463, "mean_absolute_difference_as_percent_of_the_mean_size": 4.4, "mean_absolute_difference_in_changes_between_members_as_percent_of_their_mean_size": 0.7}, "RPBE against r²SCAN+rVV10": {"on_each_member's_sign": {"agree": 3, "disagree": 0}, "on_each_pair's_order": {"agree": 3, "disagree": 0}, "mean_difference": -2.96, "mean_absolute_difference_as_percent_of_the_mean_size": 28.1, "mean_absolute_difference_in_changes_between_members_as_percent_of_their_mean_size": 4.8}}}, {"quantity": "the energy of the whole removal from the bulk crystal, in eV", "methods_and_checks": ["A model of a step in thermal atomic layer etching. Materials and reagents are varied systematically, so this pair needn't be a known or workable etch. Each value is the energy of its equation's right side less the left, so a large positive one is a very unfavourable step. What isn't in square brackets is a gas. Each gas is the one written molecule, though some would condense or form dimers, as those of Al and Ga do strongly. Plane-wave PAW DFT, with no zero-point terms. Learned potentials proposed the structures, r²SCAN+rVV10 converged them, and any other method is a single point on those. RPBE has no dispersion term, so can put a state that dispersion binds, as it does a large adsorbed molecule, far too high. This sort missed our check against the temperatures at which chlorosilanes and TiCl₄ begin to etch fluoride powders, which tests only an order. Over 17 cases, the energy of an atom's whole removal from one flat face in r²SCAN+rVV10 put 28 of 38 like pairs (74%) in the measured order, where the mark was 75% and chance gives 50%. Those cases rest on seven slabs, and no other ligand or sort of surface was tested. With two or more ligands on the atom, one search alone can miss a far lower form. "], "members": [{"member": "1", "note": "[La's share of the crystal] + CH₄ → LaCl₂(CH₃) + HCl.", "r²SCAN+rVV10": 6.25, "HSE06-D3(BJ)": 6.35, "rev-vdW-DF2": 5.85, "RPBE": 4.15, "ωB97M-V": 6.53}, {"member": "2", "note": "[La's share of the crystal] + 2 CH₄ → LaCl(CH₃)₂ + 2 HCl.", "r²SCAN+rVV10": 9.07, "HSE06-D3(BJ)": 9.11, "rev-vdW-DF2": 8.55, "RPBE": 6.84, "ωB97M-V": 9.33}, {"member": "3", "note": "[La's share of the crystal] + 3 CH₄ → La(CH₃)₃ + 3 HCl.", "r²SCAN+rVV10": 11.92, "HSE06-D3(BJ)": 11.9, "rev-vdW-DF2": 11.29, "RPBE": 9.55, "ωB97M-V": 12.16}], "agreement": {"margin": 0.03, "all methods but RPBE": {"on_each_member's_sign": {"agree": 3, "disagree": 0}, "on_each_pair's_order": {"agree": 3, "disagree": 0}}, "all methods": {"on_each_member's_sign": {"agree": 3, "disagree": 0}, "on_each_pair's_order": {"agree": 3, "disagree": 0}}, "HSE06-D3(BJ) against r²SCAN+rVV10": {"on_each_member's_sign": {"agree": 3, "disagree": 0}, "on_each_pair's_order": {"agree": 3, "disagree": 0}, "mean_difference": 0.04, "mean_absolute_difference_as_percent_of_the_mean_size": 0.6, "mean_absolute_difference_in_changes_between_members_as_percent_of_their_mean_size": 2.1}, "rev-vdW-DF2 against r²SCAN+rVV10": {"on_each_member's_sign": {"agree": 3, "disagree": 0}, "on_each_pair's_order": {"agree": 3, "disagree": 0}, "mean_difference": -0.517, "mean_absolute_difference_as_percent_of_the_mean_size": 5.7, "mean_absolute_difference_in_changes_between_members_as_percent_of_their_mean_size": 4.1}, "ωB97M-V against r²SCAN+rVV10": {"on_each_member's_sign": {"agree": 3, "disagree": 0}, "on_each_pair's_order": {"agree": 3, "disagree": 0}, "mean_difference": 0.26, "mean_absolute_difference_as_percent_of_the_mean_size": 2.9, "mean_absolute_difference_in_changes_between_members_as_percent_of_their_mean_size": 0.7}, "RPBE against r²SCAN+rVV10": {"on_each_member's_sign": {"agree": 3, "disagree": 0}, "on_each_pair's_order": {"agree": 3, "disagree": 0}, "mean_difference": -2.23, "mean_absolute_difference_as_percent_of_the_mean_size": 24.6, "mean_absolute_difference_in_changes_between_members_as_percent_of_their_mean_size": 4.8}}}]}